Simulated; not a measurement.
{"formula": "Rb6Si10O23", "space_group": "Amm2", "property": "pair of antisites", "of": {"defect": "Rb and Si on each other's sites", "charge": 0}, "method": {"name": "r²SCAN supercell, relaxed in a fixed cell", "program": "dft", "known_error": "It wasn't checked against measurement; in our tests larger cells changed it by up to 0.52 eV, and may change it by more where the two atoms aren't neighbours or leave their sites."}, "notes": ["Only the neutral defect was calculated, though in a crystal with a gap a charged one may cost less.", "An element's sites are numbered in the order in which the structure lists them.", "The remaining notes are on the crystal's structure and ground state.", "The gap in r²SCAN is typically 20 to 30% too narrow, by our tests."], "structure": {"cell": {"a": 8.06, "b": 16.308, "c": 9.344}, "sites": [["Rb", "2a", 0, 0, 0], ["Rb", "2b", 0.5, 0, 0.0076], ["Rb", "4d", 0, 0.1215, 0.6356], ["Rb", "4e", 0.5, 0.1189, 0.6487], ["Si", "4c", 0.1997, 0, 0.3559], ["Si", "8f", 0.1906, 0.1955, 0.9734], ["Si", "8f", 0.3119, 0.1731, 0.2745], ["O", "2a", 0, 0, 0.3256], ["O", "4c", 0.2481, 0, 0.5184], ["O", "4d", 0, 0.1872, 0.0346], ["O", "4e", 0.5, 0.1854, 0.3337], ["O", "8f", 0.1906, 0.2147, 0.3906], ["O", "8f", 0.2493, 0.1208, 0.881], ["O", "8f", 0.2705, 0.077, 0.2582], ["O", "8f", 0.2999, 0.2159, 0.1191]], "relaxed_in": "r²SCAN", "starting_structure": "a measured one from the Crystallography Open Database"}, "values": {"energy_to_exchange_two_nearby_atoms_eV": null}, "ground_state": {"method": "r²SCAN", "program": "dft", "energy_above_hull_meV_per_atom": 0, "magnetic_order": "none"}, "notes_on_the_results": {"notes": ["Its energy isn't settled. Of the 63 atoms over 5.0 Å away, it moves 2 by more than the 0.5 Å that is allowed. The largest such move is O's 0.93 Å, so the supercell may be too small for it, or the crystal unstable. In a supercell of 117 atoms that repeats every 12.3 Å, the calculation gave 5.22 eV for the exchange of Rb1–Si2 (3.55 Å). A lone swap's energy in this crystal may be very different, so nothing here counts as a value. A learned potential (PET-OMat) finds the crystal itself ready to distort, which may be its own error, so DFT started from the undistorted crystal. Other minima weren't looked for, and one may be lower. Rb4–Si3 (3.90 Å) and Rb2–Si1 (4.06 Å) don't count, since on relaxing one of the two atoms goes back to its own site. But the exchange of Rb4–Si3 (3.90 Å) then leaves another defect, with an atom of Rb 3.3 Å from the nearest Rb site. That takes only about 4.5 eV, on the relaxation's k-points and with no further check, so the crystal may disorder more easily than its swap suggests."]}, "run_times": {"this_property": ["The learned potential PET-OMat, relaxations of a supercell with an antisite pair, 2 runs (117 atoms): 3.0 min (2 defect positions) and 5.5 min (16 defect positions) on 16 vCPUs (AMD EPYC).", "r²SCAN relaxation in a fixed cell, 24 runs (117 atoms, 4 k-points): from 35 s (8 steps) to 4.3 min (37 steps) on 16 vCPUs (AMD EPYC), summing to 52 min.", "r²SCAN single point, 39 runs: from 21 s (39 atoms, 36 k-points) to 64 s (117 atoms, 4 k-points, spin-polarised) on 16 vCPUs (AMD EPYC), summing to 28 min.", "r²SCAN single point (39 atoms, 12 k-points): 18 s on 4 vCPUs (AMD EPYC).", "Together these used 24 vCPU-hours.", "Its runs, timed or not, include those on the perfect crystal."]}}